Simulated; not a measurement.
{"formula": "Y2Pd5Au", "space_group": "Pbam", "property": "optical response and colour of a metal", "method": {"name": "r²SCAN", "program": "dft", "known_error": "In our tests on 21 metals, its reflectance near 633 nm missed the measured one by 4 percentage points in the median, but by 19 to 28 in copper, TiN and AuAl₂, and in an earlier test by 38 in VN."}, "notes": ["The spectrum is that of independent particles, without local fields or spin–orbit coupling. The free electrons' damping isn't calculated, but taken as 0.1 eV. The transitions between bands are smeared by 0.1 eV, and their lifetimes, which would smooth peaks and dips, are left out.", "A reflectance is a flat surface's at normal incidence, and the colour is that of its mirror reflection in daylight. They and ε are means over polarisations. The film is free-standing and has that mean ε, and the sunlight is AM1.5G. The sphere is far smaller than the wavelength, and a value for a range is a mean over photon energy.", "The lowest plasmon is taken as the first energy at which ε₁ rises through zero with an ε₂ under 2, or under 5 if that zero is sharp. The strongest peak of energy loss can lie far higher."], "values": {"unscreened_plasma_energy_of_free_electrons_eV": 4.08, "least_unscreened_plasma_energy_over_polarisations_eV": 3.82, "polarisation_of_plasmon_and_onset": "along a", "lowest_plasmon_eV": 0.84, "interband_onset_eV": null, "width_of_clear_window_above_plasmon_eV": 0.0, "reflectance_percent": {"450 nm": 58, "550 nm": 55, "633 nm": 54, "650 nm": 54}, "permittivity_at_633_nm": {"ε1": 16, "ε2": 27}, "interband_ε2": {"0.5 eV": 3.5, "0.75 eV": 1.4, "1 eV": 2.6, "1.25 eV": 7.6, "1.5 eV": 13, "2 eV": 27, "3 eV": 20, "5 eV": 9.8}, "colour_CIELAB": {"L*": 79, "a*": 1, "b*": -3, "C*": 3}, "sunlight_absorbed_by_an_opaque_piece_percent": 48, "daylight_through_a_10_nm_film_percent": 15, "width_of_hyperbolic_range_eV": 0.0, "absorption_of_a_small_sphere_in_water_um2_per_um3": {"400 to 700 nm": 9.2, "700 to 1350 nm": 2.6}, "mean_interband_ε2_from_800_to_2500_nm": 5.2}, "structure": {"cell": {"a": 5.792, "b": 11.585, "c": 4.156}, "sites": [["Y", "4g", 0.2341, 0.1296, 0], ["Pd", "2b", 0, 0, 0.5], ["Pd", "4g", 0.2393, 0.3771, 0], ["Pd", "4h", 0.0143, 0.7501, 0.5], ["Au", "2d", 0, 0.5, 0.5]], "relaxed_in": "r²SCAN", "starting_structure": "a calculated one from the Alexandria database"}, "ground_state": {"method": "r²SCAN", "program": "dft", "energy_above_hull_meV_per_atom": 0, "magnetic_order": "none"}, "notes_on_the_results": {"notes": ["The free electrons' plasma energy is 4.08 eV (4.3 along a, 4.1 along b and 3.8 along c). The plasmon is given for light polarised along a, where the crystal conducts best. With the transitions between bands, the lowest plasmon lies at 0.84 eV, where that polarisation's ε₁ rises through zero and ε₂, with the free electrons' part, is 4.5. With such a loss a zero counts only if its width is under a fifth of its energy, and this one's width is 0.11 eV, which depends on the assumed damping. By axis, the lowest plasmons are: 0.84 eV along a, 0.86 eV along b and 0.88 eV along c.", "Up to 8 eV, the mean ε₂ of the transitions between bands has a local peak of 28 at 2.1 eV. For light polarised along a, the ε₂ of the transitions between bands is already over 1 at 0.3 eV, the lowest energy that is looked at, so no onset is given. It is over 1 at the plasmon, so no clear window, in which it would stay under 1, opens there.", "Between 0.5 and 5 eV, a small sphere of it in water absorbs with its most prominent peak at 0.82 eV, where its cross-section for each volume is 20 μm² per μm³ and ε is −4.1 + 3.9i for the polarisation that absorbs most. By 5 eV that cross-section has risen further, to 54. The sphere's plasmon needs ε₁ near −3.5 and a small ε₂.", "From 2.72 eV to 2.77 eV, ε₁ is negative for one polarisation and positive for another. But to count as hyperbolic it has to be larger in size than ε₂ in both, and no such range is 0.05 eV wide. Within that stretch it comes nearest at 2.76 eV, where ε is 0.82 + 29i along a, −1.2 + 29i along b and −0.69 + 22i along c."]}, "run_times": {"this_property": ["r²SCAN single point with independent-particle optics (16 atoms, 216 k-points, 285 bands, k·p interpolation between the k-points): 7.6 min on 4 vCPUs (AMD EPYC)."]}}